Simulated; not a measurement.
{"formula": "MgHgSnS4", "space_group": "Imma", "property": "band gap", "method": {"name": "HSE06, without phonons or spin–orbit coupling, but for the values that name the coupling", "program": "dft", "known_error": "In our tests on 150 semiconductors to which it gave 1 to 4 eV, HSE06 missed the measured gap by 0.3 eV on average, and was up to about 1 eV too narrow in ionic ones."}, "notes": ["The change that spin–orbit coupling makes to the gap is from HSE06 made self-consistent with it.", "Coordinates of k are in the reciprocal axes of the conventional cell."], "structure": {"cell": {"a": 7.618, "b": 7.727, "c": 10.667}, "sites": [["Mg", "4c", 0.25, 0.25, 0.25], ["Hg", "4e", 0, 0.25, 0.6524], ["Sn", "4a", 0, 0, 0], ["S", "8h", 0, 0.0296, 0.236], ["S", "8i", 0.2312, 0.25, 0.0048]], "relaxed_in": "r²SCAN", "starting_structure": "a calculated one from the Alexandria database"}, "values": {"band_gap_eV": 1.4, "gap_type": "direct", "valence_top_at": "Γ", "conduction_bottom_at": "Γ", "least_direct_gap_eV": 1.4, "band_gap_with_spin_orbit_eV": 1.39, "least_direct_gap_with_spin_orbit_eV": 1.39}, "ground_state": {"method": "r²SCAN", "program": "dft", "energy_above_hull_meV_per_atom": 3, "band_gap_eV": 0.89, "band_gap_with_spin_orbit_eV": 0.89, "magnetic_order": "none"}, "notes_on_the_results": {"notes": ["The valence bands are as high at a point near k = (0, 0.29, 0), to within 0.01 eV."]}, "run_times": {"this_property": ["HSE06 single point with band energies, 2 runs (14 atoms): 7 s (16 k-points, bands at 1 k-point) and 25 s (48 k-points, bands at 5 k-points) on 16 vCPUs.", "HSE06+SOC single point with band energies (14 atoms, 16 k-points, bands at 1 k-point): 2.0 min on 16 vCPUs (AMD EPYC).", "Together these used 41 vCPU-minutes."]}}